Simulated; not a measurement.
{"formula": "CH3KN2O", "space_group": "Pbca", "property": "electric field gradients and quadrupole couplings", "method": {"name": "r²SCAN+rVV10", "program": "dft", "known_error": "In our tests on 74 crystals, 83 quadrupole couplings of various elements lay typically 10% from the measured ones, and within 25% four times in five, though small ones can be far off."}, "notes": ["The gradients are for atoms at rest. Vzz is the tensor's principal value of largest size. A coupling is the size of eQVzz/h, for the isotope's tabulated quadrupole moment Q (Stone, IAEA, INDC(NDS)-0833, 2021). A site's number counts its element's sites in the structure's order.", "Our tests had no ²H, and no ¹⁴N in a molecule. Where water or a CH₃, NH₃ or NH₄ group turns, a measured coupling is an average, and can be far smaller.", "The remaining notes are on the crystal's structure and ground state.", "The gap in r²SCAN+rVV10 is typically 20 to 30% too narrow, by our tests."], "caution": "Some of these results are doubtful; see the notes after them.", "values": {"sites": {"K": {"Vzz_1e21_V_per_m2": -1.76, "asymmetry": 0.86, "isotope": "39K", "quadrupole_coupling_size_MHz": 2.57, "highest_NQR_line_MHz": 1.43}, "C": {"Vzz_1e21_V_per_m2": 2.84, "asymmetry": 0.73}, "O": {"Vzz_1e21_V_per_m2": 12.4, "asymmetry": 0.89, "isotope": "17O", "quadrupole_coupling_size_MHz": 7.67, "highest_NQR_line_MHz": 2.06}, "N1": {"Vzz_1e21_V_per_m2": -7.83, "asymmetry": 0.27, "Vzz_axis": "at 78° to the line to its nearest atom, an H", "isotope": "14N", "quadrupole_coupling_size_MHz": 3.87, "highest_NQR_line_MHz": 3.17}, "N2": {"Vzz_1e21_V_per_m2": 5.49, "asymmetry": 0.3, "Vzz_axis": "at 36° to the line to its nearest atom, an H", "isotope": "14N", "quadrupole_coupling_size_MHz": 2.71, "highest_NQR_line_MHz": 2.24}, "H1": {"Vzz_1e21_V_per_m2": 3.09, "asymmetry": 0.2, "isotope": "2H", "quadrupole_coupling_size_MHz": 0.213, "highest_NQR_line_MHz": 0.171}, "H2": {"Vzz_1e21_V_per_m2": 3.62, "asymmetry": 0.09, "isotope": "2H", "quadrupole_coupling_size_MHz": 0.25, "highest_NQR_line_MHz": 0.193}, "H3": {"Vzz_1e21_V_per_m2": 3.3, "asymmetry": 0.18, "isotope": "2H", "quadrupole_coupling_size_MHz": 0.228, "highest_NQR_line_MHz": 0.182}}}, "structure": {"cell": {"a": 7, "b": 7.096, "c": 13.443}, "sites": [["K", "8c", 0.1036, 0.046, 0.1913], ["C", "8c", 0.1157, 0.2124, 0.4042], ["O", "8c", 0.0365, 0.6237, 0.1229], ["N", "8c", 0.155, 0.2089, 0.5054], ["N", "8c", 0.2206, 0.1928, 0.8401], ["H", "8c", 0.108, 0.0918, 0.5422], ["H", "8c", 0.167, 0.6328, 0.8763], ["H", "8c", 0.2156, 0.7417, 0.0279]], "relaxed_in": "r²SCAN+rVV10", "starting_structure": "a calculated one from the Materials Project"}, "ground_state": {"method": "r²SCAN+rVV10", "program": "dft", "energy_above_hull_meV_per_atom": 31, "magnetic_order": "none"}, "notes_on_the_results": {"notes": ["By Löwdin's projections, N1's p orbital along the axis of Vzz holds 1.73 electrons, and the two across it 1.28 each on average; N2's p orbital along the axis of Vzz holds 1.19 electrons, and the two across it 1.55 each on average. These counts move charge from anions to cations, so they compare only between sites with like neighbours, and to about 0.03 electron. In our tests such counts followed large changes of a gradient, but not always those of about 10%.", "Where the asymmetry is near 1, Vzz's sign and axis say little."]}, "run_times": {"this_property": ["r²SCAN+rVV10 single point with electric field gradients (64 atoms, 64 k-points): 21 s on 16 vCPUs (AMD EPYC).", "r²SCAN+rVV10 single point (64 atoms, 64 k-points): 31 s on 16 vCPUs (AMD EPYC).", "Together these used 14 vCPU-minutes."]}}